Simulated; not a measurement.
{"material": "amorphous Al₀.₉Hf₀.₁O₁.₅₅ on monolayer MoTe₂", "family": "amorphous insulators on monolayer channels", "design": {"channel": "MoTe2", "host": "Al", "guest": "Hf", "share": 0.1, "nitrogen": 0}, "what": "one periodic stack of amorphous Al₀.₉Hf₀.₁O₁.₅₅ and monolayer MoTe₂, with two interfaces", "formula": "Al58Hf6Mo12H8O103Te24", "method": "A stack is periodic, with one perfect trigonal prismatic sheet of 12 formula units between the two faces of a film of the insulator. The film was melted and quenched alone by the learned potential PET-MAD, with every mass set to 25 u, and four hydrogens on each face, which extra anions balance (two H₂O in an oxide). Restraints kept it within 21 Å, the anions apart, and each hydrogen on an anion near its face. That potential, with D3's dispersion, laid the sheet on the film and set the stack's height. Then r²SCAN+rVV10 relaxed its atoms for up to about eight steps at Γ, and r²SCAN at one other k-point lined up the sheet and the film's middle by the potentials at their atoms. The insulator's edges are medians over 6 cells of the glass alone, which PET-MAD quenched and r²SCAN relaxed. They are from PBE0 with 1/ε∞ of exact exchange, in one snapshot of PET-MAD's zero-point and 300 K vibrations. The sheet is cut from the 2H crystal, as r²SCAN+rVV10 relaxes that. Its edges are the free sheet's in HSE06, each moved as spin–orbit coupling moves r²SCAN's. The code is our DFT code, but for the crystal, the spin–orbit shifts and the glass's ε∞, which are VASP's.", "check_against_measurements": {"summary": "This method failed its check, against 20 barriers for holes by photoemission on MoS₂ and WS₂ of one or more layers. A change of insulator was 1.31 eV off (root mean square), where 0.5 was allowed and predicting no change gives 1.28. The values were 1.0 eV off, and the worst, one each of TiO₂ and ZnO, 2.5 eV. Three changes of channel on silica were 0.95 eV off, against 0.57. Six conduction edges by internal photoemission were from 0.4 eV too low to 1.4 eV too high. These figures are from before hydrogen was tethered to the anions in the melt. The channel's gap, which the barrier for electrons subtracts, is unchecked, as are the density, the permittivity and the bonds.", "properties": {}}, "caveats": ["The barriers rest on the dipoles of the film's faces, which the potential and the assumed amount of hydrogen set, and the standard errors leave that out. The potential feels no long-range field, and nothing keeps a film unpolarised. So a stack's barriers are for the film's middle, between faces whose own can differ by 2 eV. An insulator that is grown on a sheet may meet it quite differently, and its screening of the sheet's gap isn't included.", "A stack has a gap if r²SCAN gives it over 0.3 eV at its one k-point. The others are averaged in, and the mean is unsound if they are the majority.", "By our own rule, a cell is partly crystallised if its cations' strongest Bragg peak is over half a perfect crystal's. Glassy ones have 0.15 to 0.4 of it, and some lie between.", "The hybrid's gaps of these glasses can miss those of real films by about 2 eV either way. Silica's is 9.9 eV against a measured 8.9 (Afanas'ev and Stesmans, 2000).", "The quick quench leaves defects in some films, such as molecules of water, or silicon with under four anions."], "this_stack": {"electron_barrier_ev": 1.097, "hole_barrier_ev": 4.636, "r2scan_gap_at_one_k_point_ev": 1.521}, "mean_of_all_stacks": {"electron_barrier_ev": 1.473, "hole_barrier_ev": 4.26, "percent_with_a_gap": 100.0}, "partly_crystallised": false, "strongest_bragg_peak_of_the_cations": 0.164, "closest_pair_across_without_hydrogen": {"atoms": "Te–O", "angstrom": 3.1}, "hydrogens_on_no_anion": 0, "oxygens_with_two_or_more_hydrogens": 1, "quench_ps": 14.4, "structure_from_learned_potential": {"lattice_angstrom": [[12.271, 0.0, 0.0], [-6.135, 10.627, 0.0], [0.0, 0.0, 25.348]], "sites_fractional": [["Mo", 0.1596, 0.6293, 0.0678], ["Te", 0.8246, 0.2962, 0.9969], ["Te", 0.8214, 0.2931, 0.1391], ["Mo", 0.3221, 0.9602, 0.0665], ["Te", 0.9901, 0.6265, 0.9986], ["Te", 0.993, 0.6281, 0.1383], ["Mo", 0.1565, 0.1281, 0.0679], ["Te", 0.8254, 0.7951, 0.9966], ["Te", 0.8244, 0.7966, 0.1387], ["Mo", 0.3244, 0.4623, 0.0675], ["Te", 0.9903, 0.1289, 0.9974], ["Te", 0.9904, 0.1285, 0.1393], ["Mo", 0.4902, 0.7959, 0.0673], ["Te", 0.1566, 0.4612, 0.997], ["Te", 0.1575, 0.4617, 0.1386], ["Mo", 0.4911, 0.2958, 0.0667], ["Te", 0.1557, 0.9615, 0.9965], ["Te", 0.159, 0.9627, 0.1392], ["Mo", 0.6585, 0.6297, 0.0675], ["Te", 0.323, 0.2945, 0.9966], ["Te", 0.3249, 0.2955, 0.1377], ["Mo", 0.8245, 0.9622, 0.0678], ["Te", 0.4912, 0.6289, 0.9966], ["Te", 0.4908, 0.6296, 0.1382], ["Mo", 0.657, 0.1283, 0.0668], ["Te", 0.3233, 0.7942, 0.9958], ["Te", 0.3247, 0.7972, 0.1387], ["Mo", 0.8231, 0.4608, 0.0686], ["Te", 0.4901, 0.1281, 0.9959], ["Te", 0.4884, 0.126, 0.1362], ["Mo", 0.9913, 0.7957, 0.0684], ["Te", 0.6587, 0.4629, 0.9964], ["Te", 0.6565, 0.4625, 0.138], ["Mo", 0.9898, 0.2951, 0.0683], ["Te", 0.6577, 0.9613, 0.9965], ["Te", 0.6569, 0.9625, 0.1383], ["Al", 0.3259, 0.4674, 0.5573], ["O", 0.071, 0.5638, 0.2952], ["Hf", 0.486, 0.6659, 0.754], ["O", 0.1899, 0.622, 0.4246], ["O", 0.8502, 0.0916, 0.5761], ["O", 0.0709, 0.8613, 0.789], ["O", 0.0735, 0.8023, 0.2741], ["O", 0.2611, 0.0602, 0.8351], ["Al", 0.1958, 0.2452, 0.4709], ["O", 0.5235, 0.6463, 0.4691], ["Al", 0.521, 0.8008, 0.3407], ["O", 0.3195, 0.3368, 0.5229], ["Al", 0.7301, 0.6817, 0.7778], ["O", 0.9947, 0.3501, 0.5607], ["Al", 0.1722, 0.4518, 0.722], ["O", 0.5455, 0.3104, 0.7369], ["O", 0.9219, 0.9807, 0.3601], ["O", 0.7203, 0.1714, 0.3805], ["O", 0.2395, 0.0449, 0.3323], ["Al", 0.572, 0.6143, 0.6329], ["O", 0.413, 0.0196, 0.4261], ["O", 0.0522, 0.5741, 0.5201], ["Al", 0.7388, 0.1081, 0.3166], ["Al", 0.4148, 0.93, 0.647], ["O", 0.9056, 0.221, 0.3089], ["Al", 0.8858, 0.5549, 0.3919], ["Hf", 0.6384, 0.8514, 0.46], ["O", 0.3687, 0.0362, 0.6254], ["O", 0.3285, 0.7709, 0.6237], ["Al", 0.5962, 0.601, 0.5165], ["O", 0.7736, 0.9902, 0.2955], ["O", 0.3613, 0.2521, 0.6536], ["O", 0.0165, 0.368, 0.7508], ["Al", 0.2316, 0.9073, 0.298], ["O", 0.3599, 0.9896, 0.2556], ["O", 0.1252, 0.2261, 0.8036], ["Al", 0.1858, 0.7235, 0.6697], ["O", 0.2176, 0.8477, 0.4823], ["Al", 0.6613, 0.4184, 0.4611], ["O", 0.5694, 0.0269, 0.6241], ["O", 0.6631, 0.1628, 0.2738], ["O", 0.6102, 0.0172, 0.7323], ["O", 0.8201, 0.9582, 0.4604], ["Al", 0.804, 0.9311, 0.7122], ["O", 0.8033, 0.7047, 0.8379], ["O", 0.1747, 0.0069, 0.5511], ["O", 0.0727, 0.1745, 0.422], ["O", 0.2921, 0.4509, 0.8756], ["O", 0.5935, 0.3368, 0.8334], ["O", 0.1113, 0.2032, 0.3129], ["Al", 0.9536, 0.085, 0.2997], ["O", 0.2536, 0.535, 0.5195], ["Al", 0.6211, 0.0305, 0.523], ["Al", 0.0576, 0.0442, 0.5686], ["O", 0.2559, 0.8017, 0.3364], ["O", 0.4211, 0.7881, 0.4674], ["O", 0.3044, 0.2683, 0.369], ["Al", 0.7533, 0.1466, 0.729], ["Al", 0.5552, 0.0586, 0.3906], ["Hf", 0.2181, 0.6304, 0.3437], ["O", 0.2521, 0.1237, 0.4607], ["Al", 0.5232, 0.3946, 0.7917], ["Hf", 0.3394, 0.5971, 0.4469], ["O", 0.0723, 0.7684, 0.6905], ["Al", 0.9728, 0.3911, 0.317], ["O", 0.4336, 0.2034, 0.5576], ["O", 0.4715, 0.6556, 0.6728], ["O", 0.4533, 0.7897, 0.7827], ["O", 0.2183, 0.6021, 0.6972], ["Al", 0.5986, 0.2378, 0.7864], ["Al", 0.2955, 0.1169, 0.6], ["O", 0.9116, 0.9116, 0.5752], ["O", 0.5052, 0.2948, 0.4451], ["O", 0.5649, 0.5568, 0.7828], ["O", 0.5538, 0.2662, 0.2396], ["O", 0.8805, 0.2428, 0.4792], ["O", 0.3561, 0.3099, 0.7973], ["O", 0.4871, 0.5659, 0.5716], ["Hf", 0.3695, 0.1545, 0.3939], ["Al", 0.836, 0.3284, 0.5303], ["O", 0.6156, 0.0079, 0.454], ["O", 0.867, 0.4192, 0.2693], ["Al", 0.2267, 0.1514, 0.7948], ["Al", 0.3865, 0.9112, 0.4774], ["O", 0.8598, 0.6519, 0.238], ["O", 0.3423, 0.8761, 0.7096], ["O", 0.7078, 0.7422, 0.6066], ["O", 0.7012, 0.1809, 0.5577], ["Al", 0.7061, 0.3273, 0.2719], ["O", 0.685, 0.7879, 0.7467], ["Al", 0.8213, 0.2864, 0.4242], ["O", 0.6103, 0.2785, 0.6343], ["Al", 0.7442, 0.596, 0.2921], ["Al", 0.242, 0.1846, 0.307], ["Al", 0.5146, 0.3772, 0.2674], ["Al", 0.1186, 0.6817, 0.4673], ["Al", 0.444, 0.3053, 0.509], ["O", 0.5849, 0.548, 0.262], ["O", 0.7565, 0.3503, 0.4725], ["O", 0.4766, 0.0691, 0.7956], ["O", 0.6578, 0.4268, 0.3067], ["O", 0.2918, 0.5969, 0.2675], ["O", 0.8679, 0.097, 0.742], ["Al", 0.9541, 0.2037, 0.5306], ["Al", 0.7368, 0.094, 0.6218], ["O", 0.9814, 0.9818, 0.2571], ["Al", 0.8929, 0.7211, 0.4692], ["Al", 0.7667, 0.9118, 0.588], ["O", 0.7556, 0.2684, 0.7685], ["Al", 0.0622, 0.9051, 0.7255], ["O", 0.9038, 0.4194, 0.3823], ["O", 0.3554, 0.2893, 0.2652], ["Hf", 0.9574, 0.6996, 0.8232], ["O", 0.2459, 0.4901, 0.6122], ["Al", 0.3305, 0.636, 0.6449], ["O", 0.59, 0.4543, 0.5149], ["O", 0.7446, 0.9612, 0.653], ["O", 0.7573, 0.7125, 0.5089], ["O", 0.6482, 0.8157, 0.3808], ["O", 0.1796, 0.083, 0.7309], ["Al", 0.7771, 0.3558, 0.6421], ["O", 0.0554, 0.7409, 0.8889], ["O", 0.5446, 0.7488, 0.2792], ["Al", 0.8984, 0.4199, 0.7563], ["Al", 0.1635, 0.961, 0.485], ["O", 0.8391, 0.4331, 0.5801], ["O", 0.5554, 0.9576, 0.3413], ["O", 0.3015, 0.497, 0.7661], ["Al", 0.462, 0.9295, 0.7589], ["Al", 0.8453, 0.7439, 0.5746], ["Al", 0.1226, 0.5103, 0.5649], ["Al", 0.4971, 0.1158, 0.2759], ["O", 0.088, 0.6085, 0.616], ["Al", 0.9406, 0.825, 0.2633], ["Al", 0.773, 0.8711, 0.3352], ["O", 0.5802, 0.4961, 0.6632], ["O", 0.3925, 0.6629, 0.3682], ["Al", 0.963, 0.6013, 0.5745], ["O", 0.9528, 0.5447, 0.7973], ["Al", 0.0219, 0.2214, 0.7529], ["O", 0.9961, 0.6786, 0.4316], ["O", 0.0726, 0.1647, 0.5237], ["O", 0.4694, 0.0076, 0.5326], ["Al", 0.5228, 0.1343, 0.5878], ["O", 0.6472, 0.9027, 0.5416], ["Al", 0.1638, 0.3052, 0.3733], ["Al", 0.9664, 0.615, 0.2747], ["Al", 0.5238, 0.3371, 0.6699], ["O", 0.1465, 0.1142, 0.6244], ["O", 0.7964, 0.2244, 0.6653], ["Al", 0.9608, 0.0094, 0.4264], ["O", 0.5011, 0.1532, 0.3455], ["Al", 0.211, 0.1988, 0.6812], ["O", 0.9354, 0.9176, 0.7047], ["O", 0.9516, 0.7146, 0.5328], ["O", 0.8786, 0.6112, 0.3317], ["O", 0.8347, 0.6593, 0.7402], ["O", 0.0075, 0.9002, 0.4572], ["Al", 0.2671, 0.3816, 0.8158], ["O", 0.8746, 0.6494, 0.621], ["O", 0.1449, 0.2927, 0.7025], ["O", 0.767, 0.5615, 0.4317], ["O", 0.7939, 0.7591, 0.3032], ["O", 0.2492, 0.3977, 0.4343], ["Al", 0.9057, 0.6358, 0.687], ["O", 0.8666, 0.4695, 0.6926], ["O", 0.1223, 0.4189, 0.3483], ["H", 0.5877, 0.8138, 0.2532], ["H", 0.3715, 0.5994, 0.2648], ["H", 0.2304, 0.532, 0.2446], ["H", 0.5597, 0.6121, 0.2613], ["H", 0.0975, 0.8227, 0.9051], ["H", 0.4026, 0.0647, 0.8141], ["H", 0.2981, 0.4091, 0.9066], ["H", 0.1976, 0.9724, 0.8272]]}, "structure_after_r2scan": {"lattice_angstrom": [[12.271, 0.0, 0.0], [-6.135, 10.627, 0.0], [0.0, 0.0, 25.348]], "sites_fractional": [["Mo", 0.1488, 0.6175, 0.0639], ["Te", 0.8124, 0.2836, 0.9929], ["Te", 0.8098, 0.2801, 0.1361], ["Mo", 0.3106, 0.9467, 0.0633], ["Te", 0.9768, 0.6141, 0.9948], ["Te", 0.9821, 0.6153, 0.1347], ["Mo", 0.1461, 0.1177, 0.0646], ["Te", 0.8136, 0.7836, 0.9933], ["Te", 0.8128, 0.7855, 0.136], ["Mo", 0.3122, 0.4484, 0.0638], ["Te", 0.9789, 0.1174, 0.9938], ["Te", 0.9791, 0.1175, 0.1358], ["Mo", 0.4778, 0.7842, 0.0637], ["Te", 0.1447, 0.449, 0.9934], ["Te", 0.1468, 0.45, 0.1351], ["Mo", 0.4789, 0.2832, 0.0635], ["Te", 0.1433, 0.9495, 0.9943], ["Te", 0.1471, 0.9506, 0.1357], ["Mo", 0.6482, 0.6183, 0.0648], ["Te", 0.3121, 0.2821, 0.9927], ["Te", 0.3136, 0.2834, 0.135], ["Mo", 0.8128, 0.9498, 0.0645], ["Te", 0.481, 0.6174, 0.9937], ["Te", 0.4782, 0.6171, 0.1342], ["Mo", 0.6466, 0.116, 0.0634], ["Te", 0.312, 0.7823, 0.9916], ["Te", 0.3128, 0.7842, 0.1357], ["Mo", 0.8112, 0.447, 0.0653], ["Te", 0.4787, 0.1155, 0.9926], ["Te", 0.4772, 0.1133, 0.1328], ["Mo", 0.9779, 0.7828, 0.0653], ["Te", 0.6472, 0.451, 0.9933], ["Te", 0.645, 0.4495, 0.1349], ["Mo", 0.9777, 0.2834, 0.0647], ["Te", 0.6466, 0.9493, 0.9928], ["Te", 0.6451, 0.9497, 0.1351], ["Al", 0.3271, 0.4701, 0.5587], ["O", 0.0666, 0.5628, 0.2969], ["Hf", 0.4968, 0.6739, 0.7556], ["O", 0.1877, 0.6189, 0.4244], ["O", 0.8483, 0.092, 0.5768], ["O", 0.0794, 0.868, 0.7878], ["O", 0.0684, 0.799, 0.2753], ["O", 0.2763, 0.0703, 0.8347], ["Al", 0.1957, 0.246, 0.4713], ["O", 0.5216, 0.6454, 0.4702], ["Al", 0.5201, 0.8007, 0.3415], ["O", 0.3201, 0.3388, 0.524], ["Al", 0.7399, 0.6909, 0.7803], ["O", 0.9931, 0.3491, 0.5607], ["Al", 0.1799, 0.4579, 0.7221], ["O", 0.5567, 0.3181, 0.7387], ["O", 0.92, 0.9768, 0.3621], ["O", 0.7162, 0.171, 0.3824], ["O", 0.2341, 0.0403, 0.3348], ["Al", 0.573, 0.6184, 0.6342], ["O", 0.4124, 0.0217, 0.4288], ["O", 0.0492, 0.5723, 0.5183], ["Al", 0.735, 0.1048, 0.3188], ["Al", 0.4157, 0.9383, 0.6539], ["O", 0.9022, 0.2177, 0.3122], ["Al", 0.8851, 0.5556, 0.3914], ["Hf", 0.6379, 0.8502, 0.461], ["O", 0.3691, 0.0396, 0.6272], ["O", 0.3233, 0.7787, 0.6297], ["Al", 0.596, 0.6017, 0.5174], ["O", 0.77, 0.9869, 0.2984], ["O", 0.3676, 0.2571, 0.6545], ["O", 0.0249, 0.3736, 0.7512], ["Al", 0.2259, 0.9035, 0.2995], ["O", 0.355, 0.9842, 0.2578], ["O", 0.1384, 0.2361, 0.8047], ["Al", 0.1706, 0.7105, 0.6651], ["O", 0.2157, 0.8466, 0.4829], ["Al", 0.6602, 0.4194, 0.4612], ["O", 0.5695, 0.0298, 0.6282], ["O", 0.66, 0.1581, 0.2755], ["O", 0.6356, 0.022, 0.7394], ["O", 0.8194, 0.9592, 0.462], ["Al", 0.811, 0.9382, 0.7134], ["O", 0.8184, 0.7184, 0.8391], ["O", 0.1756, 0.0072, 0.5523], ["O", 0.0711, 0.1749, 0.4232], ["O", 0.3109, 0.4704, 0.8728], ["O", 0.6121, 0.354, 0.8346], ["O", 0.1072, 0.1997, 0.3141], ["Al", 0.9497, 0.0818, 0.3011], ["O", 0.2517, 0.5331, 0.52], ["Al", 0.6199, 0.0287, 0.5241], ["Al", 0.0598, 0.0465, 0.5697], ["O", 0.2517, 0.7996, 0.3385], ["O", 0.417, 0.7857, 0.4697], ["O", 0.3003, 0.2659, 0.3695], ["Al", 0.7702, 0.1575, 0.7314], ["Al", 0.5514, 0.0581, 0.3918], ["Hf", 0.2172, 0.6291, 0.3423], ["O", 0.2518, 0.1247, 0.4621], ["Al", 0.5357, 0.4053, 0.7933], ["Hf", 0.3374, 0.5958, 0.4465], ["O", 0.0737, 0.7696, 0.6889], ["Al", 0.9703, 0.3892, 0.3175], ["O", 0.4356, 0.2042, 0.5578], ["O", 0.476, 0.6649, 0.6739], ["O", 0.468, 0.7964, 0.7866], ["O", 0.2157, 0.6049, 0.6974], ["Al", 0.6152, 0.2515, 0.7892], ["Al", 0.2982, 0.1201, 0.6003], ["O", 0.9138, 0.9136, 0.5761], ["O", 0.5042, 0.2969, 0.4451], ["O", 0.5748, 0.5666, 0.7858], ["O", 0.5523, 0.2595, 0.2386], ["O", 0.8766, 0.2406, 0.48], ["O", 0.3684, 0.3187, 0.7973], ["O", 0.4885, 0.5677, 0.5728], ["Hf", 0.3673, 0.1543, 0.3939], ["Al", 0.8322, 0.3258, 0.5306], ["O", 0.6119, 0.0039, 0.4552], ["O", 0.8648, 0.4145, 0.2697], ["Al", 0.2386, 0.16, 0.7951], ["Al", 0.3854, 0.9106, 0.4793], ["O", 0.8563, 0.6494, 0.2377], ["O", 0.3703, 0.9041, 0.7185], ["O", 0.7093, 0.7443, 0.6072], ["O", 0.6978, 0.1795, 0.5588], ["Al", 0.7039, 0.3224, 0.2712], ["O", 0.6947, 0.7952, 0.748], ["Al", 0.82, 0.2867, 0.4248], ["O", 0.6131, 0.2817, 0.6356], ["Al", 0.7386, 0.5913, 0.2905], ["Al", 0.2363, 0.1788, 0.3077], ["Al", 0.5114, 0.3693, 0.2652], ["Al", 0.1176, 0.6812, 0.4659], ["Al", 0.4439, 0.306, 0.5094], ["O", 0.5803, 0.5391, 0.259], ["O", 0.7542, 0.3501, 0.4733], ["O", 0.5028, 0.0844, 0.802], ["O", 0.654, 0.4218, 0.3054], ["O", 0.2956, 0.6051, 0.2678], ["O", 0.8833, 0.1055, 0.7421], ["Al", 0.9523, 0.2024, 0.5308], ["Al", 0.736, 0.094, 0.6239], ["O", 0.9745, 0.9768, 0.2589], ["Al", 0.8919, 0.7223, 0.4687], ["Al", 0.7687, 0.9138, 0.589], ["O", 0.7696, 0.2795, 0.7697], ["Al", 0.0692, 0.9124, 0.7251], ["O", 0.9024, 0.4196, 0.3834], ["O", 0.3529, 0.278, 0.2663], ["Hf", 0.9708, 0.7096, 0.8241], ["O", 0.2509, 0.4987, 0.6135], ["Al", 0.3345, 0.6449, 0.6467], ["O", 0.5903, 0.4554, 0.5154], ["O", 0.7485, 0.9636, 0.6542], ["O", 0.7564, 0.7152, 0.509], ["O", 0.6461, 0.8122, 0.3818], ["O", 0.185, 0.0909, 0.7314], ["Al", 0.7798, 0.358, 0.643], ["O", 0.0771, 0.7508, 0.8868], ["O", 0.5326, 0.7514, 0.2774], ["Al", 0.9101, 0.4295, 0.7563], ["Al", 0.1636, 0.9614, 0.4859], ["O", 0.8369, 0.4319, 0.5801], ["O", 0.5545, 0.9568, 0.3439], ["O", 0.3119, 0.5044, 0.7643], ["Al", 0.4867, 0.9434, 0.7653], ["Al", 0.8455, 0.7455, 0.5746], ["Al", 0.1202, 0.5087, 0.5631], ["Al", 0.4938, 0.111, 0.2756], ["O", 0.0834, 0.6031, 0.6131], ["Al", 0.9352, 0.8202, 0.2633], ["Al", 0.7723, 0.8678, 0.3364], ["O", 0.5815, 0.5009, 0.6654], ["O", 0.3925, 0.6634, 0.3694], ["Al", 0.9585, 0.5984, 0.5725], ["O", 0.9666, 0.5567, 0.7955], ["Al", 0.0348, 0.2291, 0.7541], ["O", 0.9957, 0.681, 0.4307], ["O", 0.0729, 0.1657, 0.5248], ["O", 0.4688, 0.0056, 0.5348], ["Al", 0.5231, 0.1338, 0.5893], ["O", 0.6464, 0.9016, 0.5433], ["Al", 0.162, 0.3043, 0.3733], ["Al", 0.9624, 0.6124, 0.2741], ["Al", 0.5293, 0.3421, 0.6719], ["O", 0.152, 0.1209, 0.6244], ["O", 0.8003, 0.2278, 0.6661], ["Al", 0.96, 0.0099, 0.4278], ["O", 0.4967, 0.1494, 0.3459], ["Al", 0.218, 0.2058, 0.6812], ["O", 0.9408, 0.9214, 0.7039], ["O", 0.949, 0.7134, 0.5323], ["O", 0.8725, 0.6064, 0.3311], ["O", 0.8369, 0.6614, 0.7411], ["O", 0.0074, 0.9016, 0.4585], ["Al", 0.2806, 0.3919, 0.8155], ["O", 0.8744, 0.6497, 0.6207], ["O", 0.1541, 0.3007, 0.7025], ["O", 0.7672, 0.5629, 0.4325], ["O", 0.7876, 0.7535, 0.3039], ["O", 0.2494, 0.3975, 0.4347], ["Al", 0.9047, 0.6388, 0.6872], ["O", 0.8722, 0.4744, 0.6925], ["O", 0.1207, 0.4179, 0.3488], ["H", 0.5762, 0.8142, 0.2506], ["H", 0.3873, 0.6495, 0.261], ["H", 0.2478, 0.5607, 0.2368], ["H", 0.5504, 0.5972, 0.2517], ["H", 0.1188, 0.8286, 0.9063], ["H", 0.4254, 0.0773, 0.8182], ["H", 0.3094, 0.4361, 0.907], ["H", 0.2143, 0.9816, 0.8286]]}, "definitions": "The barrier for holes is the channel's valence edge less the insulator's, and that for electrons is the insulator's conduction edge less the channel's. By our own rule, the glass's valence edge passes over one filled level for every 20 anions, which in oxides usually puts it 0.2 to 0.7 eV under the highest, and with nitrogen can put it further. Its conduction edge passes over up to as many empty levels that are spread over fewer than ten atoms.", "run_times": ["r²SCAN and HSE06 on the channel in our DFT code, 2 runs (3 to 12 atoms): 17 to 235 s each on 16 vCPUs (AMD EPYC, Intel Xeon).", "melt, quench and vibrations of the glass with PET-MAD, 6 runs (120 atoms): 1,011 to 3,952 s each on 4 vCPUs (AMD EPYC, Intel Xeon).", "r²SCAN relaxation of the glass in our DFT code, 6 runs (120 atoms): 106 to 282 s each on 16 vCPUs (AMD EPYC, Intel Xeon).", "levels of the glass in our DFT code, once with HSE06 and twice with dielectric-dependent PBE0, 6 runs (120 atoms): 231 to 403 s each on 16 vCPUs (AMD EPYC, Intel Xeon).", "melt and quench of the film with PET-MAD, 16 runs (175 atoms): 2,437 to 3,177 s each on 4 vCPUs (AMD EPYC).", "relaxation of the sheet on the film with PET-MAD and D3, 16 runs (211 atoms): 517 to 1,259 s each on 4 vCPUs (AMD EPYC).", "r²SCAN+rVV10 relaxation of the stack in our DFT code, 16 runs (211 atoms): 103 to 193 s each on 16 vCPUs (AMD EPYC, Intel Xeon)."]}